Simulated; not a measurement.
{"formula": "AgGaI4", "space_group": "I-4", "property": "refractive index and optical absorption", "method": {"name": "r²SCAN+rVV10 by independent particles, moved to HSE06's gap, without excitons, local fields, phonons or spin–orbit coupling", "program": "dft", "known_error": "In our tests on 54 crystals with direct gaps over 1.2 eV, it missed the refractive index measured below the gap by 3% on average, while Abbe numbers were about a quarter too high, and absorption near the edge was often only half the measured."}, "notes": ["The onsets share the error of HSE06's gap. In our tests on 80 compounds of Cu or Ag, HSE06 missed the measured gap by 0.35 eV on average, and was usually too narrow.", "The remaining notes are on the crystal's structure and ground state.", "r²SCAN+rVV10 puts Cu's and Ag's filled d levels too high, so such a compound's gap is typically 1 to 2 eV too narrow, and can close.", "With spin–orbit coupling a gap in r²SCAN+rVV10 is usually too narrow, so it needn't be nearer the real one than the gap without."], "caution": "Some of these results are doubtful; see the notes after them.", "values": {"refractive_index_at_long_wavelengths": 2.12, "electronic_permittivity": 4.51, "refractive_index_at_589_nm": 2.22, "refractive_index_at_589_nm_by_polarisation": {"across c": 2.22, "along c": 2.23}, "birefringence_at_long_wavelengths": 0.004, "birefringence_at_589_nm": 0.004, "abbe_number": 14, "onset_of_direct_absorption_at_1_per_μm_eV": 3.36, "onset_above_band_gap_eV": 0.04, "onset_of_direct_absorption_at_10_per_μm_eV": 3.59, "direct_absorption_at_589_nm_per_μm": 0, "efficiency_of_an_ideal_solar_cell_0.5_μm_thick_by_direct_absorption_percent": 1.9}, "structure": {"cell": {"a": 6.291, "c": 11.616}, "sites": [["Ag", "2a", 0, 0, 0], ["Ga", "2c", 0, 0.5, 0.25], ["I", "8g", 0.2198, 0.2409, 0.3727]], "relaxed_in": "r²SCAN+rVV10", "starting_structure": "a calculated one, made by putting other elements into a structure from the Materials Project or the Crystallography Open Database and relaxing it with the learned potential PET-OMat"}, "ground_state": {"method": "r²SCAN+rVV10", "program": "dft", "energy_above_hull_meV_per_atom": 0, "magnetic_order": "none"}, "notes_on_the_results": {"notes": ["Every transition is moved up by 0.65 eV, which makes the least direct gap 3.34 eV, as in HSE06. The band gap in HSE06 is 3.32 eV, and without phonons nothing is absorbed between the two.", "The transition across r²SCAN+rVV10's least direct gap, at Γ, is allowed: its Kane energy 2|p|²/m is 4.24 eV, as a mean over polarisations (3.9 across c and 5.0 along c). That is summed over the 3 transitions within about 0.03 eV of the lowest.", "The polarisations' onsets lie close together: their spread, from where one reaches 1 per μm to where all do, is 0.02 eV.", "Up to 10 eV, the mean ε₂, smoothed by 0.1 eV, has peaks of 2.6 at 3.7 eV, 6.3 at 5.6 eV, 6.0 at 6.7 eV and 6.7 at 8.2 eV.", "Spin–orbit coupling, which is left out, narrows the least direct gap by 0.34 eV, and may move the onsets by as much. A solar cell's efficiency could be far from this one."]}, "run_times": {"this_property": ["HSE06 single point with band energies (6 atoms, 4×4×4 k-mesh, bands at 1 k-point): 14 s on 16 vCPUs (AMD EPYC).", "r²SCAN+rVV10 single point with independent-particle optics (6 atoms, 75 k-points, 90 bands, k·p interpolation between the k-points): 34 s on 4 vCPUs (AMD EPYC).", "r²SCAN+rVV10 single point with independent-particle optics (6 atoms, 75 k-points, 1 k-point for the optics, 16 empty bands): 33 s on 4 vCPUs (AMD EPYC).", "Together these used 8.2 vCPU-minutes."]}}